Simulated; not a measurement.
{"formula": "Zn2SnSiN4", "space_group": "Pmn2_1", "property": "point defect", "of": {"defect": "interstitial H"}, "method": {"name": "HSE06 supercell at one k-point, with the atoms held where r²SCAN left them after a search in PBEsol, and corrected for its size", "program": "VASP 6.6.1, with our DFT code for the band gap and the permittivities, and pydefect 0.10.1 for the correction", "known_error": "Hydrogen's levels were 0.09 eV from measured ones on average in eight semiconductors."}, "notes": ["Charges from +1 to −1 were calculated, in a supercell of 64 atoms whose images lie 10.0 Å apart. There, at one mean-value k-point, away from Γ, VASP relaxed eleven defect structures with PBEsol, and then, with r²SCAN, the best at each charge that the defect held. A relaxation stops, often at its first step in the second functional, once it is predicted to gain under 4 meV more in the first or 8 meV in the second, and that gain is counted. One that runs out of steps may have up to 50 meV left. The size correction (after Kumagai and Oba) uses a static permittivity of 9.6 to 11.1 by axis.", "Only its likeliest places were calculated, so a lower one may have been missed. Only the nearest neighbours are listed, so longer bonds may be left out.", "The remaining notes are on the crystal's structure and ground state.", "The gap in r²SCAN is typically 20 to 30% too narrow, by our tests."], "caution": "Some of these results are doubtful; see the notes after them.", "structure": {"cell": {"a": 6.348, "b": 5.623, "c": 5.256}, "sites": [["Zn", "4b", 0.2486, 0.1654, 0], ["Sn", "2a", 0, 0.347, 0.5001], ["Si", "2a", 0, 0.6733, 0.0013], ["N", "2a", 0, 0.3771, 0.8934], ["N", "2a", 0, 0.6765, 0.3331], ["N", "4b", 0.2246, 0.8224, 0.8881]], "relaxed_in": "r²SCAN", "starting_structure": "a calculated one from the Alexandria database"}, "values": {"host_band_gap_eV": 2.55, "stable_charges": [1, 0], "transition_levels": [{"charges": "+1/0", "above_valence_band_eV": 2.52, "below_conduction_band_eV": 0.03, "kind": "shallow donor"}]}, "ground_state": {"method": "r²SCAN", "program": "our DFT code", "energy_above_hull_meV_per_atom": 21, "magnetic_order": "none"}, "notes_on_the_results": {"notes": ["VASP then ran HSE06 on two of the defect's structures and on the perfect cell, with the atoms held. Those are the states that were stable in r²SCAN or might become so, and the hybrid hasn't tested any other charge. The valence-band top is the perfect cell's highest level, moved by r²SCAN's step from its k-point to the true top, and the gap of 2.6 eV is HSE06's by our DFT code. These values leave out spin–orbit coupling, which hardly changes the ground state's gap.", "As the Fermi level rises through the gap, the defect's charge goes from +1 to 0. (+1/0) is shallow: no deeper state of its electron was found, and a hydrogen-like model with a calculated band mass of 0.23 free-electron masses binds it by roughly 0.029 eV. No negative state was found to be stable in the gap.", "Counting from the valence-band top, the study from r²SCAN's energies, in the same gap, has (+1/0) shallow, about 0.029 eV from the conduction-band bottom by a hydrogen-like model.", "At a charge of +1, it has 1 N at 1.05 Å.", "In HSE06 some of the charge is in a band at a charge of 0, so that state is left out.", "These further numbers aren't settled. A state at a charge of 0 isn't counted, since some of the charge is in a band. If it is counted, then by HSE06's own states, at +1 and 0, (+1/0) lies 0.61 eV inside the conduction band. The energy of so spread an electron depends on the cell. At its one k-point, the perfect crystal's lowest empty level lies 1.01 eV above the conduction-band bottom, and the electron gains up to 0.17 eV by exchange with itself.", "A shallow level's depth isn't the hybrid's own, since the model takes its mass and permittivity from the study in r²SCAN. HSE06 often makes so wide a gap too narrow, by a few tenths of an eV or, in the widest, by over 2 eV, so levels may lie further from one edge or both than is given, and one just inside the true gap may be missed."]}, "run_times": {"this_property": ["Our DFT code, r²SCAN single point (16 atoms, 48 k-points): 18 s on 4 vCPUs (Intel Xeon Platinum 8124M).", "Our DFT code, HSE06 single point (16 atoms, 54 k-points): 41 s on 16 vCPUs (AMD EPYC).", "Our DFT code, r²SCAN single point with band energies (16 atoms, 108 k-points, bands at 4 k-points): 18 s on 4 vCPUs (AMD EPYC).", "Our DFT code, r²SCAN DFPT Γ-point phonons, permittivity and Born charges with their ground state (16 atoms, 96 k-points, further k-points of its own for the field's response): 69 s on 16 vCPUs (AMD EPYC).", "pydefect, finite-size charge corrections, 15 runs: 2 to 3 s each on 4 vCPUs, summing to 31 s.", "Its runs, timed or not, include those on the perfect crystal, and the semilocal search for the defect's structures."]}}